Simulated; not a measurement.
{"formula": "K2Pt(NO2)3Cl3", "space_group": "P2_1/m", "property": "band gap under pressure", "method": {"name": "r²SCAN, from cells of slightly less and more volume with the shape and atoms relaxed, at 0 K", "program": "dft", "known_error": "In our tests of r²SCAN on nine mostly stiff crystals without moments, the gap's dE/d ln V was on average 1.0 eV from the measured one and its dE/dP 7 meV per GPa, though a soft crystal's error per GPa can be many times that."}, "notes": ["The slopes leave out spin–orbit coupling, which can change them.", "The remaining notes are on the crystal's structure and ground state.", "In our tests on compounds of Rh, Ir, Pd, Pt or Au with oxygen or a halogen, the gap in r²SCAN was typically 30 to 50% narrower than HSE06's, which may itself be too wide."], "caution": "Some of these results are doubtful; see the notes after them.", "values": {"gap_slope_with_pressure_meV_per_GPa": 9.1, "gap_slope_with_log_volume_eV": -0.17, "least_direct_gap_slope_with_log_volume_eV": -0.17, "hydrostatic_bulk_modulus_GPa": 18.3}, "structure": {"cell": {"a": 6.545, "b": 7.608, "c": 10.96, "beta": 100.12}, "sites": [["K", "2e", 0.1193, 0.25, 0.1151], ["K", "2e", 0.7048, 0.25, 0.463], ["Pt", "2e", 0.393, 0.25, 0.755], ["N", "2e", 0.5726, 0.25, 0.9316], ["N", "4f", 0.1995, 0.0559, 0.8005], ["Cl", "2e", 0.2058, 0.25, 0.5477], ["Cl", "4f", 0.3867, 0.5273, 0.3027], ["O", "2e", 0.4917, 0.25, 0.0237], ["O", "2e", 0.7589, 0.25, 0.9348], ["O", "4f", 0.1411, 0.0628, 0.9], ["O", "4f", 0.1477, 0.5611, 0.7255]], "relaxed_in": "r²SCAN", "starting_structure": "a calculated one from the Materials Project"}, "ground_state": {"method": "r²SCAN", "program": "dft", "energy_above_hull_meV_per_atom": 5, "band_gap_eV": 3.11, "band_gap_with_spin_orbit_eV": 3.07, "magnetic_order": "none"}, "notes_on_the_results": {"notes": ["With 2% less and more volume (steps of 0.02 in ln V), and the shape and atoms relaxed, the pressure changes by +0.39 and −0.34 GPa, which is a bulk modulus of 18.3 GPa. Each 1% of volume changes a by 0.32%, b by 0.31% and c by 0.34%, and the angles too.", "The r²SCAN gap changes by +4 meV when squeezed and by −3 meV when stretched, so dE/d ln V is −0.17 eV and dE/dP is 9.1 meV per GPa.", "The least direct gap changes by +4 meV when squeezed and by −3 meV when stretched, so its dE/d ln V is −0.17 eV and its dE/dP is 9.5 meV per GPa.", "Its elastic constants didn't settle whether the structure is mechanically stable, and these results are for it with its symmetry kept.", "A slope of under 1 eV in the volume is within the method's error, so even its sign is unsure."]}, "run_times": {"this_property": ["r²SCAN relaxation in a fixed cell, 7 runs (30 atoms, 80 k-points): from 23 s (4 steps) to 40 s (6 steps) on 16 vCPUs (AMD EPYC), summing to 3.7 min.", "r²SCAN single point with band energies, 3 runs (30 atoms, 24 k-points, bands at 28 k-points): 12 to 13 s each on 16 vCPUs (AMD EPYC), summing to 37 s.", "Together these used 70 vCPU-minutes."]}}